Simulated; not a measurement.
{"formula": "BiFeIrO6", "space_group": "P-31c", "property": "Bader charges", "method": {"name": "r²SCAN+U (U = 2.5 eV on Fe), with Bader's analysis of the density", "program": "our DFT code", "known_error": "In our tests on over 100 crystals, our DFT code's and VASP's mean charges of an element differed by 0.01 e in the median, and by about 0.3 e at most, in perchlorates, where our DFT code's match a calculation with all the electrons."}, "notes": ["A Bader charge is not an oxidation state: in a salt it's usually smaller, and in an alloy it also counts how the atoms share the space.", "Our own script averages the atoms' charges, and gives any maximum of the density on a bond between two like atoms of a non-metal or metalloid to those atoms.", "Electrons between the atoms, as in an electride, count as an atom's unless the density has a maximum there.", "The values leave out spin–orbit coupling.", "The remaining notes are on the crystal's structure and ground state.", "The magnetic orders were compared without spin–orbit coupling, which is strong on Ir, and can change which is lowest.", "r²SCAN+U can choose the wrong magnetic order, or give one to a crystal that really has none."], "caution": "The crystal's structure or ground state is in some doubt; see the notes after the results.", "values": {"mean_charges_e": {"Bi": 2.36, "Fe": 1.95, "Ir": 1.96, "O": -1.04}, "mean_basin_volumes_Å3": {"Bi": 14.0, "Fe": 8.4, "Ir": 11.4, "O": 11.8}}, "structure": {"cell": {"a": 5.345, "c": 8.453}, "sites": [["Bi", "2c", "1/3", "2/3", 0.25], ["Fe", "2b", 0, 0, 0], ["Ir", "2d", "2/3", "1/3", 0.25], ["O", "12i", 0.0318, 0.3501, 0.6242]], "relaxed_in": "r²SCAN+U (U = 2.5 eV on Fe)", "starting_structure": "a calculated one from the Alexandria database"}, "ground_state": {"method": "r²SCAN+U", "program": "our DFT code", "energy_above_hull_meV_per_atom": 122, "magnetic_order": "ferrimagnetic", "kind_of_order_is_decided_in_this_method": false}, "notes_on_the_results": {"notes": ["The remaining notes are on the crystal's structure and ground state.", "The magnetic order is undecided, since the lowest states are too close to rank with confidence.", "The Ir ions lie on a symmetry axis and, by a rough count from the net moment, may have their d level partly filled. Uniform strains that split it led to no clearly lower state, but no run started from a Jahn–Teller distortion that alternates from ion to ion. So r²SCAN+U could have missed a gap that needs such a distortion, or an order of the orbitals or charges.", "The crystal comes out as a metal with its U, which suits insulators: a U favours moments, and an order of charges or orbitals that would open a gap can be missed.", "Spin–orbit coupling takes the ground state's density of states at the Fermi level from 0.25 to 0.36 per eV per atom."]}, "run_times": {"this_property": ["Our DFT code, r²SCAN+U single point with Bader charges (18 atoms, 486 k-points, spin-polarised): 55 s on 16 vCPUs (AMD EPYC)."]}}